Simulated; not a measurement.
{"material": "amorphous Hf₅₆Ta₄₄ oxide", "nominal_atomic_percent": {"Hf": 17.39, "O": 68.94, "Ta": 13.66}, "how_its_cells_were_made": "The learned potential PET-MAD-S 1.6 cooled 6 melts of about 102 atoms (starting temperature 4400 to 4500 K) at 96 to 99 K/ps, with its pressure corrected to DFT's, to 45% of their starting temperature, and then to 300 K in a few ps. VASP, in r²SCAN+rVV10 without spin, then relaxed each glass's atoms and volume at 0 K. Springs kept the hot anions from pairing. So fast a quench leaves more disorder than a real glass has, and the composition may really crystallise or unmix.", "cell": "Number 5 of 6. One cell's values scatter about the glass's.", "atoms_in_the_cell": {"Hf": 18, "O": 71, "Ta": 14}, "structure": {"method": "A learned potential's quench, last relaxed in r²SCAN+rVV10 by our DFT code.", "cubic_cell_side_angstrom": 11.076, "positions_angstrom": {"Hf": [[1.72, 9.2, 5.76], [0.2, 2.62, 8.83], [0.96, 10.56, 10.86], [3.5, 8.91, 3.0], [8.59, 11.01, 10.1], [1.33, 6.25, 4.3], [9.33, 4.47, 3.22], [5.7, 6.2, 8.5], [0.56, 5.82, 7.73], [4.09, 3.81, 3.21], [1.68, 2.92, 5.98], [9.41, 7.54, 5.0], [7.39, 7.93, 10.96], [5.27, 3.95, 6.26], [3.09, 4.42, 9.54], [0.29, 7.74, 1.3], [7.17, 1.69, 3.64], [1.51, 4.22, 1.24]], "O": [[4.85, 0.55, 0.12], [8.86, 4.08, 5.1], [0.19, 5.77, 0.74], [4.94, 5.28, 2.08], [7.05, 5.02, 7.31], [9.3, 7.31, 0.57], [4.03, 2.72, 10.03], [4.38, 4.59, 7.94], [5.93, 2.4, 7.76], [5.53, 7.61, 10.19], [8.56, 2.73, 7.5], [6.22, 2.31, 5.35], [0.12, 2.24, 6.91], [10.92, 9.76, 1.49], [4.58, 10.54, 2.73], [7.05, 1.3, 10.05], [6.46, 10.74, 6.44], [1.7, 7.64, 2.74], [10.17, 4.44, 8.45], [8.07, 9.63, 0.69], [5.82, 4.58, 4.23], [9.19, 8.58, 3.25], [10.4, 10.27, 9.9], [1.69, 4.0, 7.99], [4.9, 7.53, 3.87], [5.29, 2.12, 2.74], [4.98, 5.28, 10.15], [8.45, 2.71, 2.48], [9.8, 6.18, 6.6], [2.97, 5.38, 0.42], [10.46, 6.09, 3.64], [7.42, 10.89, 3.13], [3.95, 7.25, 8.11], [9.25, 4.05, 0.13], [2.34, 11.02, 1.52], [9.86, 1.83, 10.06], [10.56, 6.71, 9.23], [7.81, 6.24, 9.78], [8.43, 1.26, 5.17], [2.64, 7.11, 5.65], [10.17, 0.32, 3.35], [1.24, 10.8, 6.77], [2.28, 4.88, 3.12], [0.37, 1.29, 1.1], [7.85, 5.41, 2.44], [6.14, 8.11, 7.24], [5.1, 6.08, 6.16], [2.02, 6.22, 9.2], [4.55, 0.13, 8.52], [8.85, 0.73, 0.99], [7.65, 9.22, 9.32], [0.94, 4.88, 5.76], [2.98, 2.67, 1.83], [6.34, 7.22, 1.52], [3.18, 9.29, 7.35], [3.6, 3.59, 5.16], [2.98, 1.78, 7.07], [3.76, 8.04, 1.16], [0.29, 7.97, 5.08], [1.27, 3.53, 10.46], [1.05, 7.98, 7.62], [3.71, 9.29, 5.03], [1.41, 1.84, 4.16], [2.51, 9.95, 9.61], [10.85, 3.51, 2.19], [8.85, 8.91, 6.32], [1.7, 10.1, 3.84], [7.54, 6.81, 4.7], [1.44, 1.01, 9.31], [8.36, 0.14, 7.98], [1.27, 8.34, 10.79]], "Ta": [[7.44, 1.39, 6.71], [4.64, 6.51, 0.6], [9.6, 5.81, 10.48], [5.33, 1.55, 9.41], [6.37, 6.23, 3.36], [8.8, 4.51, 6.93], [4.4, 7.8, 6.15], [2.35, 8.12, 8.91], [9.78, 2.35, 0.89], [2.63, 0.18, 7.99], [7.48, 9.5, 7.39], [0.9, 0.52, 2.96], [8.96, 10.18, 2.34], [4.06, 0.92, 1.67]]}}, "density": {"method": "The volume that VASP's r²SCAN+rVV10 gave after the learned potential's quench.", "known_error": "It was 4% from the measured density (root mean square) in 45 oxide glasses and dense films.", "g_per_cm3": 8.41}, "thermal_conductivity": {"method": "Calculated by the harmonic theory of Allen and Feldman, in r²SCAN+rVV10 without spin, by our plane-wave PAW DFT code. That relaxed the cell's atoms again at its volume, to 0.003 eV/Å, and found its force constants by perturbation theory, at 500 eV and Γ. They were interpolated to 4×4×4 wavevectors, with the long-ranged forces of the Born charges. A mode's diffusivity sums its couplings to the others by the heat flux, and we gave that sum's delta function a Gaussian's standard deviation of 1.1 meV, which is four spacings of the lower half of the modes. The modes have Bose–Einstein statistics, and the structure is frozen at every temperature. Anharmonicity, the long free paths of sound waves, any electrons' heat and a film's interfaces are left out.", "known_error": "It usually reads low, and it failed its check on films. For about 55 bulk oxide glasses at room temperature, it gave a median 0.8 of the measured value, and 0.65 to 1.1 for eight in ten. About a quarter of those were measured as diffusivities, which we multiplied by our own heat capacities. For 19 oxide and nitride films the median was 0.8 too, but that range was 0.5 to 1.6, and it predicted the changes between one laboratory's films no better than assuming none. In–Zn and In–Ga–Zn oxides read 0.45 to 0.75, and no oxide of Hf or Zr could be checked. Other temperatures are nearly unchecked, and the cold values can be much lower still, as Si₃N₄'s was at 100 K.", "at_300_k_w_per_m_k": 0.724, "along_x_y_and_z_at_300_k_w_per_m_k": [0.676, 0.744, 0.753], "by_temperature_w_per_m_k": {"100 K": 0.359, "150 K": 0.49, "200 K": 0.591, "250 K": 0.667, "300 K": 0.724, "400 K": 0.798, "500 K": 0.841, "600 K": 0.867}}, "dielectric_response": {"method": "Perturbation theory in r²SCAN+rVV10 by our DFT code, on a shifted 2×2×2 mesh, with the ions' part from the harmonic modes at Γ. One soft mode can dominate that part in a cell.", "known_error": "These weren't themselves checked against measurements. In 356 oxide cells both constants were a median 2% above those of a method in VASP, whose static constant erred by about 25% against measured oxides. That one was 1.6 to 1.8 times too high for five of nine films with much La or Zr, and only 0.4 to 0.6 of the four highest measured constants, those of Nb₂O₅, SrTa₂O₆, LaLuO₃ and a bismuth borate.", "electronic_dielectric_constant": 4.25, "static_dielectric_constant": 17.9, "mean_born_charges_e": {"Hf": 5.2, "O": -2.45, "Ta": 5.75}}, "run_times": ["r²SCAN+rVV10 relaxation, perturbation theory with a field and Allen–Feldman sums in our DFT code (103 atoms): 813 s on 16 vCPUs (AMD EPYC)."]}